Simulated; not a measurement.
{"formula": "K2Np2PuSe6", "space_group": "C2/m", "property": "band gap", "method": {"name": "HSE06, without phonons or spin–orbit coupling", "program": "The DFT code, with its own PAW data", "known_error": "We have no test on such magnets, and in our tests on four magnetic dioxides of actinides HSE06 missed the measured gap by 0.3 eV on average."}, "notes": ["HSE06 with spin–orbit coupling isn't set up here for magnets.", "Spin–orbit coupling, which is left out, splits a partly filled f shell, and may change this gap markedly.", "The remaining notes are on the crystal's structure and ground state.", "A partly filled 5f shell has several states in r²SCAN, and a calculation can end in one that is up to 0.1 eV per atom above the lowest, with another gap and another ranking of the magnetic orders.", "The ground state's moments on neptunium and plutonium are the spins alone, without the orbital moments that spin–orbit coupling brings. The real moments on neptunium and plutonium, and their order, may be quite different, or they may vanish.", "r²SCAN puts the filled 5f levels of neptunium and plutonium too high and the empty ones too low, which can close a gap, and then makes its magnetic order unreliable.", "r²SCAN+rVV10 can give a metal moments that are too large, or that the real one lacks, and can choose the wrong order."], "caution": "The crystal's structure or ground state is in some doubt; see the notes after the results.", "structure": {"cell": {"a": 7.316, "b": 12.619, "c": 8.005, "beta": 107.51}, "sites": [["K", "4g", 0, 0.1676, 0], ["Np", "4h", 0, 0.3338, 0.5], ["Pu", "2c", 0, 0, 0.5], ["Se", "4i", 0.2622, 0, 0.2941], ["Se", "8j", 0.2347, 0.1653, 0.7055]], "relaxed_in": "r²SCAN+rVV10", "starting_structure": "a calculated one from the Alexandria database"}, "values": {"band_gap_eV": 1.12, "gap_type": null, "least_direct_gap_eV": null, "band_gap_with_spin_orbit_eV": null}, "ground_state": {"method": "r²SCAN+rVV10", "program": "dft", "energy_above_hull_meV_per_atom": 17, "band_gap_eV": 0.0, "band_gap_with_spin_orbit_eV": 0.0, "magnetic_order": "ferromagnetic"}, "notes_on_the_results": {"notes": ["By itself the majority spin has a gap of 1.12 eV, and the minority spin one of 3.55.", "The band edges were sought over the whole zone, but the least direct gap wasn't.", "HSE06's state is the lowest that the DFT code found in a search among other orbitals, spin states and valences, in the ground state's cell and magnetic order.", "It lies 15 meV per atom below the state that HSE06 reaches without a search, which over the whole zone has no gap, or one under 0.05 eV.", "Atoms of Np whose moments are alike in size in r²SCAN+rVV10, at about 3.53 μB, have from 3.30 to 3.79 μB in it.", "Its electrons have less symmetry than the structure, which wasn't relaxed in that state.", "A distortion would probably widen the gap.", "The search can miss a lower state, and doesn't try orders of the charges or orbitals that need a larger cell.", "The gap is from a k-mesh of 45 points, and changes by under 1% on one of 112.", "The structure was relaxed as a metal's, since r²SCAN+rVV10 leaves it no gap.", "The remaining notes are on the crystal's structure and ground state.", "The gap depends on the magnetic order: on the k-points of the final runs in r²SCAN+rVV10, an order with opposed spins at +19.9 meV per Np or Pu atom has a gap of about 0.6 eV, where the given order has none."]}, "run_times": {"this_property": ["HSE06 single point (11 atoms, 45 k-points, spin-polarised): 2.5 min on 16 vCPUs (Intel Xeon).", "HSE06 search for a lower state of the electrons (11 atoms, 45 k-points, spin-polarised): 38 min on 16 vCPUs (Intel Xeon).", "HSE06 single point with a search for the band edges (11 atoms, 45 k-points, spin-polarised): 3.1 min on 16 vCPUs (Intel Xeon).", "HSE06 single point with a search for the band edges, on a denser k-mesh (11 atoms, 112 k-points, spin-polarised): 9.4 min on 16 vCPUs (Intel Xeon).", "HSE06 single point, repeated for the band edges of the state without a search (11 atoms, 45 k-points, spin-polarised): 82 s on 16 vCPUs (Intel Xeon).", "HSE06 single point for the band edges of the state without a search (11 atoms, 45 k-points, spin-polarised): 61 s on 16 vCPUs (Intel Xeon).", "Together these used 15 vCPU-hours."]}}